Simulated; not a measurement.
{"formula": "SrNiAl4", "space_group": "Pmma", "property": "electric field gradients and quadrupole couplings", "method": {"name": "r²SCAN", "program": "our DFT code", "known_error": "In our tests on 74 crystals, 83 quadrupole couplings of various elements lay typically 10% from the measured ones, and within 25% four times in five, though small ones can be far off."}, "notes": ["The gradients are for atoms at rest. Vzz is the tensor's principal value of largest size. A coupling is the size of eQVzz/h, for the isotope's tabulated quadrupole moment Q (Stone, IAEA, INDC(NDS)-0833, 2021). A site's number counts its element's sites in the structure's order.", "The gradient at Ni is less sure than the known error says. In our repeats of gradients over 0.3 × 10²¹ V/m² that passed our other checks, our DFT code's and VASP's sizes differed by over a quarter at 17 of 48 sites of Ni and 12 of 44 of Ir, against 4% of all others."], "caution": "Some of these results are doubtful; see the notes after them.", "structure": {"cell": {"a": 7.715, "b": 3.986, "c": 7.435}, "sites": [["Sr", "2e", 0.25, 0, 0.4075], ["Ni", "2e", 0.25, 0, 0.8336], ["Al", "2a", 0, 0, 0], ["Al", "2f", 0.25, 0.5, 0.056], ["Al", "4j", 0.0719, 0.5, 0.7368]], "relaxed_in": "r²SCAN", "starting_structure": "a calculated one from the Alexandria database"}, "values": {"sites": {"Sr": {"Vzz_1e21_V_per_m2": 3.3, "asymmetry": 0.99, "isotope": "87Sr", "quadrupole_coupling_size_MHz": 24.3, "highest_NQR_line_MHz": 3.71}, "Ni": {"Vzz_1e21_V_per_m2": -1.54, "asymmetry": 0.89, "isotope": "61Ni", "quadrupole_coupling_size_MHz": 6.04, "highest_NQR_line_MHz": 3.39}, "Al1": {"Vzz_1e21_V_per_m2": -4.46, "asymmetry": 0.34, "Vzz_axis": "towards a neighbouring Ni", "isotope": "27Al", "quadrupole_coupling_size_MHz": 15.8, "highest_NQR_line_MHz": 4.64}, "Al2": {"Vzz_1e21_V_per_m2": 0.6, "asymmetry": 0.92, "Vzz_axis": "along a", "isotope": "27Al", "quadrupole_coupling_size_MHz": 2.14, "highest_NQR_line_MHz": 0.573}, "Al3": {"Vzz_1e21_V_per_m2": 1.46, "asymmetry": 0.62, "Vzz_axis": "at 82° to its shortest bond (to Ni)", "isotope": "27Al", "quadrupole_coupling_size_MHz": 5.17, "highest_NQR_line_MHz": 1.46}}}, "ground_state": {"method": "r²SCAN", "program": "our DFT code", "energy_above_hull_meV_per_atom": 15, "magnetic_order": "none"}, "notes_on_the_results": {"notes": ["By Löwdin's projections, Al1's p orbital along the axis of Vzz holds 0.86 electrons, and the two across it 0.66 each on average; Al2's p orbital along the axis of Vzz holds 0.71 electrons, and the two across it 0.78 each on average; Al3's p orbital along the axis of Vzz holds 0.70 electrons, and the two across it 0.77 each on average. These counts move charge from anions to cations, so they compare only between sites with like neighbours, and to about 0.03 electron. In our tests an imbalance of under 0.2 electron followed the gradient poorly.", "At Sr and Ni, a coarser mesh of k-points may change the gradient by up to a quarter, or by 0.04 × 10²¹ V/m² where it is small.", "Where the asymmetry is near 1, Vzz's sign and axis say little."]}, "run_times": {"this_property": ["Our DFT code, r²SCAN single point with electric field gradients, 2 runs (12 atoms): 9 s (400 k-points) and 12 s (792 k-points) on 16 vCPUs (AMD EPYC).", "Our DFT code, r²SCAN single point (12 atoms, 400 k-points): 12 s on 16 vCPUs (AMD EPYC).", "Together these used 8.8 vCPU-minutes."]}}